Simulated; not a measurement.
{"formula": "Nb5Si3B", "space_group": "P6_3/mcm", "property": "vacancy", "of": {"defect": "Nb vacancy", "site": ["Nb", "4d", "1/3", "2/3", 0], "charge": 0}, "method": {"name": "r²SCAN supercell, relaxed in a fixed cell", "program": "dft", "known_error": "In 25 pure metals the vacancy's energy was 0.3 eV from the measured one on average and up to 1.1 eV off; no alloy or metallic compound was checked, and of magnetic compounds only two oxides, whose O vacancies were 0.3 and 0.9 eV too high."}, "notes": ["It is in a supercell of 54 atoms that repeats every 9.3 Å.", "In the compound the chemical potential of Nb is at most its element's, and wherever it is lower, the vacancy costs less by as much.", "An element's sites are numbered in the order in which the structure lists them."], "values": {"formation_energy_with_its_atom_put_in_its_element_eV": 2.17, "the_same_with_no_atom_moved_eV": 2.65, "element_as": "bcc Nb (space group Im-3m)", "change_of_net_moment_muB": 0.0}, "structure": {"cell": {"a": 7.639, "c": 5.262}, "sites": [["Nb", "4d", "1/3", "2/3", 0], ["Nb", "6g", 0.2473, 0, 0.25], ["Si", "6g", 0.5978, 0, 0.25], ["B", "2b", 0, 0, 0]], "relaxed_in": "r²SCAN", "starting_structure": "a calculated one from the Materials Project"}, "ground_state": {"method": "r²SCAN", "program": "dft", "energy_above_hull_meV_per_atom": 0, "magnetic_order": "none"}, "notes_on_the_results": {"notes": ["Of the sites that DFT relaxed, the cheapest is Nb1.", "Relaxing moves the nearest atoms: 2 Nb by 0.13 Å inwards; 6 Si by 0.09 Å inwards.", "A learned potential (PET-OMat) gave DFT its first guess, and found no other low minimum by pushing the atoms around this vacancy. A further site was relaxed only with that potential, which puts Nb2 higher, though it can misrank them."]}, "run_times": {"this_property": ["The learned potential PET-OMat, relaxations of a supercell with a vacancy (53 atoms, 2 defect positions): 32 s on 16 vCPUs (AMD EPYC).", "r²SCAN relaxation in a fixed cell, 2 runs (3×3×3 k-mesh): 25 s (53 atoms, 5 steps) and 31 s (54 atoms, 4 steps) on 16 vCPUs (AMD EPYC).", "r²SCAN single point, 5 runs: from 13 s (18 atoms, 588 k-points) to 57 s (53 atoms, 196 k-points) on 16 vCPUs (AMD EPYC), summing to 2.5 min.", "r²SCAN single point (18 atoms, 81 k-points): 11 s on 4 vCPUs (AMD EPYC).", "Together these used 64 vCPU-minutes.", "Its runs, timed or not, include those on the perfect crystal, but not any shared ones behind its element's energy."]}}